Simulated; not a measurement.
{"formula": "Ba2CaPd3O6", "space_group": "Fmmm", "property": "vacancy", "of": {"defect": "Ba vacancy", "site": ["Ba", "8f", 0.25, 0.25, 0.25], "charge": 0}, "method": {"name": "r²SCAN supercell, relaxed in a fixed cell", "program": "dft", "known_error": "In 25 pure metals the vacancy's energy was 0.3 eV from the measured one on average and up to 1.1 eV off, and five vacancies other than O's in compounds with a gap were 0.2 to 1.1 eV too low; no alloy or metallic compound was checked, and of magnetic compounds only two oxides, whose O vacancies were 0.3 and 0.9 eV too high."}, "notes": ["It is in a supercell of 96 atoms that repeats every 11.5 Å.", "In the compound the chemical potential of Ba is at most its element's, and wherever it is lower, the vacancy costs less by as much.", "Only the neutral defect was calculated, though in a crystal with a gap a charged one may cost less.", "An element's sites are numbered in the order in which the structure lists them.", "The remaining notes are on the crystal's structure and ground state.", "In our tests on compounds of Rh, Ir, Pd, Pt or Au with oxygen or a halogen, the gap in r²SCAN was typically 30 to 50% narrower than HSE06's, which may itself be too wide."], "caution": "Some of these results are doubtful; see the notes after them.", "values": {"formation_energy_with_its_atom_put_in_its_element_eV": 7.16, "the_same_with_no_atom_moved_eV": 8.08, "element_as": "bcc Ba (space group Im-3m)", "change_of_net_moment_muB": 2.0}, "structure": {"cell": {"a": 8.768, "b": 11.472, "c": 15.015}, "sites": [["Ba", "8f", 0.25, 0.25, 0.25], ["Ba", "8h", 0, 0.2319, 0], ["Ca", "8i", 0, 0, 0.3291], ["Pd", "8g", 0.3257, 0, 0], ["Pd", "16n", 0.1584, 0, 0.1516], ["O", "16m", 0, 0.1175, 0.1947], ["O", "32p", 0.1875, 0.1171, 0.3986]], "relaxed_in": "r²SCAN", "starting_structure": "a measured one from the Crystallography Open Database"}, "ground_state": {"method": "r²SCAN", "program": "dft", "energy_above_hull_meV_per_atom": 0, "magnetic_order": "none"}, "notes_on_the_results": {"notes": ["Of the sites that DFT relaxed, the cheapest is Ba1.", "Relaxing moves the nearest atoms: 8 O by 0.10 Å outwards on average.", "The crystal's gap in r²SCAN is 1.71 eV, and the vacancy leaves 2.0 empty states about 0.1 eV above the valence band.", "Many real oxides, nitrides and halides trap a hole on one or two anions beside a cation's vacancy, and a functional without exact exchange tends to spread it. So such a vacancy's empty levels may lie much deeper in the gap, and nothing here shows that it is a shallow acceptor.", "A learned potential (PET-OMat) gave DFT its first guesses, and found no other low minimum by pushing the atoms around this vacancy. Eight further starting structures for DFT had a new bond between two of the vacancy's anions. Those gave no clearly lower form. Also relaxed: Ba2, 0.02 eV higher (its largest move is Ba's 0.54 Å and its shortest new contact is Ba–O at 2.89 Å)."]}, "run_times": {"this_property": ["The learned potential PET-OMat, relaxations of a supercell with a vacancy (95 atoms, 2 defect positions): 83 s on 16 vCPUs (AMD EPYC).", "r²SCAN relaxation in a fixed cell, 23 runs (4 k-points): from 17 s (95 atoms, 4 steps) to 3.9 min (95 atoms, 9 steps) on 16 vCPUs, summing to 27 min.", "r²SCAN single point, 36 runs (95 atoms): from 16 s (4 k-points) to 3.3 min (4 k-points, spin-polarised) on 16 vCPUs, summing to 33 min.", "r²SCAN single point, 2 runs (24 atoms): 13 s (16 k-points) and 24 s (64 k-points) on 4 vCPUs (Intel Xeon).", "Together these used 17 vCPU-hours.", "Its runs, timed or not, include those on the perfect crystal, but not any shared ones behind its element's energy."]}}